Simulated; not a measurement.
{"material": "amorphous SiO₂/largely crystalline HfO₂ with an oxide layer of 75% Nb and 25% Sc", "family": "dipole layers between amorphous silica and largely crystalline hafnia", "design": {"dopant": "Sc", "codopant": "Nb", "share": 75}, "added_cations_1e14_per_cm2": {"Nb": 5.44, "Sc": 1.81}, "method": "Learned potentials made this structure. NEP89 quenched the two films, and PET-MAD relaxed them, and then, with every mass set to 25 u, melted the middle of the stack at 5000 K, held it at 3200 K for 4.5 ps, cooled it to 1400 K in 9 ps and then to 100 K, and relaxed it. r²SCAN at 500 eV (PAW, Γ point, dipole correction) then relaxed it for up to 12 steps, towards 0.12 eV/Å. Atoms tagged 0 stayed where the potentials put them, and those tagged 2 moved as one body. The undoped stacks' and crystalline oxides' values were calculated beforehand in the DFT code, with the same PAW files. A threshold shift is the vacuum step of a blank, which is the same stack with a layer of HfO₂, less this stack's.", "check_against_measurements": "This method missed its check: for six elements, differences between mean shifts were 0.32 V off, where 0.25 was allowed and predicting no change gives 0.44. That supports a large change's direction, and not its size. The other quantities are unchecked. No measured shift was compared for Nb. Measured with Sc alone, in other stacks: −0.05 V for a whole film of its oxide, with fixed charge taken out (Adachi et al., ECS Transactions 11(4), 157, 2007).", "limits": "There is no silicon channel, gate metal or fixed charge, and the layer was put at the interface by hand. The potentials have no explicit long-range electrostatics. PET-MAD's energies favour large dipoles more than r²SCAN's do, so it probably exaggerates differences between layers. The slab's free faces can set its gap. The melt's height is fixed by an assumed volume for each oxide, which the added thickness mostly repeats.", "note": "This is one small glass. Its step scatters from glass to glass by 0.6 to 1.2 V, depending on the layer, so only the mean of many is a prediction. A state's shares are as the DFT code divides it among the atoms, and another division would give other shares.", "zero_of_the_shifts": "The blank only adds HfO₂ to HfO₂, which should shift nothing, yet its vacuum step lies 0.26 ± 0.05 V from that of the stack with no layer, for an unknown cause. So the zero of these shifts is unsure by about that much, and those from the blank were mostly more negative than the measured ones. This layer's mean shift is negative from the blank and positive from the stack with no layer, so the calculation doesn't show which way it moves a threshold.", "threshold_shift_of_all_cells_V": {"mean": -0.205, "standard_error": 0.066, "cells": 126, "mean_from_the_stack_with_no_layer": 0.056}, "r2SCAN": {"vacuum_step_hafnia_less_silica_eV": -1.811, "slab_gap_eV": 3.563, "highest_filled_state_shares": {"Si": 0.0, "O": 0.95, "Hf": 0.05, "Nb": 0.0, "Sc": 0.0}, "lowest_empty_state_shares": {"Si": 0.0, "O": 0.3, "Hf": 0.04, "Nb": 0.66, "Sc": 0.0}, "threshold_shift_V": 0.338, "largest_force_left_eV_per_angstrom": 0.06, "dopants": {"Nb": {"effective_coordination_number": 4.73, "oxygen_bond_angstrom": 1.917, "share_of_its_oxygens_on_Si": 0.29, "share_of_its_oxygens_on_Hf": 0.57}, "Sc": {"effective_coordination_number": 4.5, "oxygen_bond_angstrom": 2.02, "share_of_its_oxygens_on_Si": 0.3, "share_of_its_oxygens_on_Hf": 0.4}}, "Si_O_Si_bridges": 43, "oxygens_on_one_Si": 10, "O_O_bonds": 0}, "structure_from_the_learned_potentials": {"cell_angstrom": [10.5, 10.5, 30.0], "elements": "Si Si O O O O O Si O O Si O O O Si O O O Si O O Si Si O O O O Si O O O O Si O Si O Si O Si O O O O O Si O Si Si Si O O Si Si O O O O O O Si O O O O O Si O Si Si O Si O O O O Hf O Hf Hf Hf O O O O O O Hf Hf Hf O O O Hf Hf Hf O O O O O Hf O O O O Hf Hf O O Hf O Hf O O O Hf Hf O O O Hf Hf O O Hf O Hf Hf O Hf O Hf O O O O O O O O O O O O O O O O Nb O O O Sc O Nb O Nb O O Nb Nb O Nb O O Sc O O O O", "tags": "00011101010000001100100100011011000111101101111110000000010110110001011022212212211211211212211211212222111122221212121212111122212211111111222211111111111111111111111111", "positions_angstrom": [[7.484, 8.54, 6.449], [7.099, 0.85, 6.437], [1.597, 6.34, 6.106], [7.138, 2.034, 11.657], [6.05, 4.218, 12.395], [8.174, 10.125, 11.764], [4.735, 9.194, 9.115], [1.896, 9.072, 11.834], [6.748, 2.186, 5.571], [9.608, 2.855, 11.632], [2.865, 2.581, 6.574], [6.34, 3.605, 7.682], [8.898, 7.745, 6.496], [1.711, 3.65, 6.137], [1.023, 4.974, 6.748], [5.766, 0.5, 7.337], [0.386, 3.488, 14.425], [9.682, 4.955, 19.276], [5.43, 6.338, 6.212], [4.28, 2.982, 5.934], [4.194, 5.991, 11.907], [6.027, 9.98, 8.588], [9.657, 0.68, 8.268], [9.785, 4.473, 9.655], [5.428, 6.012, 7.828], [2.886, 7.628, 8.063], [1.308, 4.886, 8.35], [5.114, 4.785, 11.198], [2.122, 7.708, 12.756], [9.919, 5.189, 6.556], [6.653, 0.303, 9.795], [8.939, 7.806, 10.901], [6.574, 5.019, 8.464], [10.076, 2.051, 9.062], [5.82, 3.424, 6.141], [1.52, 3.054, 10.398], [6.845, 0.491, 11.38], [6.262, 5.068, 10.048], [1.509, 4.533, 14.967], [6.456, 7.503, 5.783], [3.584, 1.448, 10.667], [0.505, 6.22, 10.935], [7.07, 8.876, 7.997], [1.599, 9.364, 20.609], [3.278, 6.564, 13.106], [8.545, 5.323, 11.921], [9.576, 6.567, 11.756], [3.933, 0.866, 12.163], [9.364, 9.378, 10.917], [3.097, 2.569, 8.173], [2.08, 8.963, 5.977], [1.762, 10.338, 6.808], [2.645, 7.499, 6.459], [8.332, 1.097, 7.457], [2.472, 10.2, 8.251], [7.482, 9.965, 5.637], [10.321, 6.966, 8.507], [2.509, 8.657, 10.411], [4.007, 6.961, 5.769], [0.332, 5.687, 9.405], [2.796, 10.243, 12.486], [2.395, 1.121, 6.053], [9.493, 10.027, 9.425], [4.004, 3.929, 10.375], [0.201, 0.15, 7.137], [9.241, 6.435, 7.386], [7.943, 5.784, 8.077], [10.39, 3.073, 10.241], [3.154, 8.936, 8.985], [0.333, 9.476, 11.67], [3.024, 2.75, 9.829], [5.884, 4.93, 5.485], [5.628, 4.173, 22.499], [5.631, 7.673, 22.492], [8.156, 0.68, 22.693], [7.918, 9.094, 19.158], [8.153, 7.678, 22.69], [4.372, 0.673, 24.076], [5.687, 0.862, 20.289], [9.622, 4.176, 24.088], [2.902, 7.67, 22.683], [0.922, 9.318, 14.842], [1.198, 6.817, 18.511], [0.381, 0.686, 22.495], [1.516, 2.379, 20.98], [10.356, 3.401, 17.093], [4.373, 4.171, 24.082], [1.85, 2.413, 17.465], [0.343, 7.783, 20.234], [5.662, 2.425, 24.456], [6.635, 5.944, 20.893], [0.377, 4.173, 22.505], [9.622, 7.676, 24.077], [5.649, 4.027, 20.416], [9.909, 6.244, 17.437], [3.222, 2.419, 24.511], [6.436, 7.805, 18.804], [9.797, 2.338, 19.665], [0.413, 9.428, 24.439], [4.18, 5.517, 20.321], [1.79, 9.424, 22.972], [0.38, 7.672, 22.494], [2.906, 0.676, 22.686], [3.223, 9.421, 24.497], [6.588, 4.014, 18.632], [8.55, 3.523, 18.411], [0.418, 0.738, 20.34], [5.878, 1.462, 15.374], [8.472, 5.931, 24.51], [9.625, 0.677, 24.08], [5.632, 0.683, 22.497], [1.786, 2.423, 22.985], [9.853, 7.796, 16.157], [5.661, 9.424, 24.444], [6.975, 2.471, 20.891], [7.038, 5.926, 22.981], [2.877, 9.527, 18.708], [8.153, 4.176, 22.702], [8.68, 9.779, 17.39], [3.223, 5.926, 24.508], [5.385, 7.498, 20.39], [7.04, 9.428, 22.98], [1.362, 5.944, 20.849], [6.719, 0.389, 18.537], [7.239, 0.472, 16.509], [8.096, 2.336, 16.821], [4.37, 7.671, 24.071], [1.785, 5.92, 22.984], [8.474, 9.427, 24.508], [0.565, 4.053, 20.399], [0.412, 5.928, 24.456], [7.038, 2.427, 22.987], [4.067, 5.582, 17.571], [8.99, 0.596, 15.252], [6.751, 9.38, 20.864], [1.841, 0.933, 18.861], [4.281, 10.031, 19.947], [1.942, 4.057, 18.842], [4.533, 2.443, 19.998], [0.953, 9.368, 17.784], [8.474, 2.426, 24.515], [5.661, 5.925, 24.448], [0.414, 2.423, 24.458], [2.902, 4.172, 22.699], [2.299, 5.442, 13.824], [6.273, 9.468, 15.487], [0.81, 5.708, 15.864], [3.868, 1.948, 13.398], [7.938, 3.578, 12.422], [0.641, 1.22, 16.288], [3.568, 1.618, 16.777], [2.531, 3.614, 15.805], [6.111, 5.075, 16.934], [8.311, 3.166, 14.177], [10.421, 9.756, 16.316], [9.26, 7.506, 18.988], [4.365, 2.443, 15.235], [3.47, 7.681, 19.446], [8.273, 5.146, 17.053], [9.648, 2.425, 15.522], [5.007, 8.192, 15.741], [3.813, 8.902, 16.997], [2.914, 5.84, 18.914], [9.888, 7.02, 13.245], [9.588, 9.647, 20.3], [0.64, 7.377, 14.571], [4.144, 7.362, 14.229], [5.417, 0.152, 12.118], [6.117, 6.885, 16.232], [5.236, 4.032, 15.513]]}, "structure_after_r2SCAN": {"cell_angstrom": [10.5, 10.5, 30.0], "elements": "Si Si O O O O O Si O O Si O O O Si O O O Si O O Si Si O O O O Si O O O O Si O Si O Si O Si O O O O O Si O Si Si Si O O Si Si O O O O O O Si O O O O O Si O Si Si O Si O O O O Hf O Hf Hf Hf O O O O O O Hf Hf Hf O O O Hf Hf Hf O O O O O Hf O O O O Hf Hf O O Hf O Hf O O O Hf Hf O O O Hf Hf O O Hf O Hf Hf O Hf O Hf O O O O O O O O O O O O O O O O Nb O O O Sc O Nb O Nb O O Nb Nb O Nb O O Sc O O O O", "tags": "00011101010000001100100100011011000111101101111110000000010110110001011022212212211211211212211211212222111122221212121212111122212211111111222211111111111111111111111111", "positions_angstrom": [[7.484, 8.54, 6.449], [7.099, 0.85, 6.437], [1.597, 6.34, 6.106], [7.165, 2.051, 11.663], [6.071, 4.241, 12.395], [8.217, 10.148, 11.762], [4.735, 9.194, 9.115], [1.94, 9.158, 11.826], [6.748, 2.186, 5.571], [9.643, 2.864, 11.612], [2.865, 2.581, 6.574], [6.34, 3.605, 7.682], [8.898, 7.745, 6.496], [1.711, 3.65, 6.137], [1.023, 4.974, 6.748], [5.766, 0.5, 7.337], [0.68, 3.591, 14.226], [10.065, 5.016, 19.06], [5.43, 6.338, 6.212], [4.28, 2.982, 5.934], [4.336, 6.112, 11.709], [6.027, 9.98, 8.588], [9.657, 0.68, 8.268], [9.802, 4.471, 9.651], [5.428, 6.012, 7.828], [2.886, 7.628, 8.063], [1.308, 4.886, 8.35], [5.174, 4.789, 11.162], [2.256, 7.766, 12.674], [9.919, 5.189, 6.556], [6.685, 0.308, 9.778], [9.01, 7.836, 10.93], [6.574, 5.019, 8.464], [10.076, 2.051, 9.062], [5.82, 3.424, 6.141], [1.556, 3.048, 10.387], [6.893, 0.507, 11.36], [6.342, 5.02, 10.043], [1.822, 4.596, 14.793], [6.456, 7.503, 5.783], [3.655, 1.453, 10.607], [0.557, 6.215, 10.916], [7.07, 8.876, 7.997], [1.971, 9.413, 20.366], [3.484, 6.683, 12.944], [8.581, 5.358, 11.877], [9.646, 6.578, 11.751], [4.018, 0.898, 12.102], [9.411, 9.408, 10.928], [3.097, 2.569, 8.173], [2.08, 8.963, 5.977], [1.762, 10.338, 6.808], [2.645, 7.499, 6.459], [8.332, 1.097, 7.457], [2.472, 10.2, 8.251], [7.482, 9.965, 5.637], [10.321, 6.966, 8.507], [2.497, 8.701, 10.399], [4.007, 6.961, 5.769], [0.34, 5.688, 9.395], [2.848, 10.326, 12.454], [2.395, 1.121, 6.053], [9.515, 10.029, 9.426], [4.039, 3.941, 10.364], [0.201, 0.15, 7.137], [9.241, 6.435, 7.386], [7.943, 5.784, 8.077], [10.428, 3.075, 10.222], [3.154, 8.936, 8.985], [0.372, 9.537, 11.69], [3.061, 2.762, 9.815], [5.884, 4.93, 5.485], [6.005, 4.219, 22.247], [6.008, 7.72, 22.241], [8.533, 0.726, 22.442], [8.297, 9.167, 18.901], [8.53, 7.724, 22.438], [4.749, 0.719, 23.825], [6.061, 0.922, 20.036], [9.998, 4.222, 23.837], [3.279, 7.716, 22.432], [1.172, 9.362, 14.572], [1.593, 6.953, 18.304], [0.758, 0.732, 22.243], [1.91, 2.431, 20.728], [10.696, 3.461, 16.891], [4.75, 4.217, 23.83], [2.212, 2.459, 17.233], [0.707, 7.846, 20.021], [6.039, 2.471, 24.204], [7.039, 5.995, 20.646], [0.754, 4.22, 22.254], [9.999, 7.723, 23.826], [6.013, 4.082, 20.171], [10.266, 6.307, 17.256], [3.599, 2.465, 24.259], [6.839, 7.839, 18.53], [10.191, 2.397, 19.426], [0.79, 9.474, 24.188], [4.566, 5.566, 20.056], [2.167, 9.47, 22.72], [0.757, 7.718, 22.243], [3.283, 0.722, 22.434], [3.6, 9.467, 24.246], [6.942, 4.119, 18.396], [8.898, 3.589, 18.225], [0.805, 0.801, 20.087], [6.242, 1.561, 15.093], [8.849, 5.978, 24.258], [10.002, 0.723, 23.828], [6.01, 0.73, 22.245], [2.163, 2.47, 22.733], [10.191, 7.863, 16.008], [6.038, 9.47, 24.192], [7.374, 2.536, 20.621], [7.415, 5.972, 22.73], [3.243, 9.56, 18.457], [8.53, 4.223, 22.45], [9.019, 9.845, 17.123], [3.6, 5.972, 24.256], [5.805, 7.547, 20.132], [7.417, 9.474, 22.729], [1.759, 5.991, 20.604], [7.09, 0.448, 18.294], [7.582, 0.564, 16.255], [8.44, 2.397, 16.652], [4.748, 7.717, 23.82], [2.162, 5.967, 22.732], [8.852, 9.473, 24.256], [0.972, 4.107, 20.147], [0.789, 5.974, 24.204], [7.415, 2.473, 22.735], [4.429, 5.742, 17.302], [9.318, 0.702, 15.009], [7.111, 9.41, 20.604], [2.214, 0.987, 18.616], [4.639, 10.144, 19.65], [2.327, 4.142, 18.579], [4.909, 2.5, 19.782], [1.33, 9.472, 17.498], [8.851, 2.472, 24.264], [6.038, 5.971, 24.197], [0.791, 2.469, 24.207], [3.279, 4.218, 22.448], [2.575, 5.518, 13.66], [6.619, 9.57, 15.222], [1.165, 5.76, 15.732], [4.034, 2.02, 13.288], [8.0, 3.613, 12.39], [0.993, 1.307, 16.034], [3.966, 1.706, 16.595], [2.86, 3.676, 15.597], [6.505, 5.208, 16.705], [8.53, 3.294, 14.119], [10.747, 9.852, 16.07], [9.623, 7.565, 18.798], [4.716, 2.536, 15.049], [3.883, 7.753, 19.247], [8.648, 5.213, 16.844], [9.97, 2.523, 15.328], [5.373, 8.279, 15.47], [4.212, 8.949, 16.774], [3.295, 5.934, 18.668], [10.016, 6.97, 13.24], [9.96, 9.726, 20.042], [0.899, 7.392, 14.417], [4.407, 7.491, 13.997], [5.468, 0.128, 12.078], [6.513, 6.976, 15.892], [5.585, 4.119, 15.358]]}, "run_times": ["melt and quench of 2 cells with the learned potential PET-MAD, 64 runs (170 atoms): 2,147 to 6,907 s each on 4 vCPUs (AMD EPYC, Intel Xeon).", "r²SCAN relaxation, 126 runs (170 atoms): 148 to 974 s each on 16 vCPUs (AMD EPYC, Intel Xeon).", "HSE06 single point, 4 runs (170 atoms): 543 to 800 s each on 16 vCPUs (AMD EPYC, Intel Xeon)."]}